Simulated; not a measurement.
{"material": "amorphous Al₄₈Ge₄₀Zr₁₂ oxide", "family": "optical oxide films and glasses", "design": {"base": "Al", "second": "Zr", "second_percent": 12, "third": "Ge", "third_percent": 40, "fourth": null, "fourth_percent": 0}, "nominal_atomic_percent": {"Al": 17.39, "Ge": 14.49, "O": 63.77, "Zr": 4.35}, "method": "One cell of this glass, which learned potentials quenched from the melt and DFT then relaxed. One cell's values scatter about the glass's. Springs kept the hot anions from pairing. So fast a quench leaves more disorder than a real glass has, and the composition may really crystallise or unmix. VASP then calculated the cells in r²SCAN+rVV10 at one k-point, without spin. A learned potential proposes how the ions follow a strain or a field, and directions in which it slides are pinned. That can leave one cell's modulus a fifth too high. The moduli are Voigt's averages, an upper bound. Neighbours are counted within 1.32 times the cation's usual distance to its three nearest anions, and their means are over the cations. The mean bond length averages each kind of bond's median. The formation energy is from the elements' crystals and molecules, with no correction. The electrons' responses are plain r²SCAN's. The spectrum is of independent electrons on a finer mesh, with the empty bands raised by HSE06's shift. Tauc's line is fitted where α is 30,000 to 200,000 per cm, and no gap is given where it ends well below the cells' lowest transitions. The index is at 633 nm, from ε∞ in a finite field, with that spectrum's dispersion.", "check_against_measurements": {"summary": "Against measurements on dense films and bulk glasses of oxides and oxynitrides, this method's mean error, and its root-mean-square error in a change, were: density 1% low and 5% (45 cases); Young's modulus 18% low and 21% (29 cases); index 1% high and 3% (34 cases); dielectric constant κ 3% low and 37% (76 cases); Tauc gap 13% low and 23% (31 cases, and 1 with no value). Over amorphous materials of all sorts, they were 1% high and 2% for 50 bond lengths, and 1% high and 13% for 53 coordination numbers. No formation energy or thermal conductivity was compared.", "properties": {"density": {"bar": "met", "least_change_taken_as_resolved": "12%"}, "Young's modulus": {"bar": "missed, with an error in a change of 21% (23% among films), against a bar of 11% and 64% for predicting no change", "least_change_taken_as_resolved": "26%"}, "refractive index": {"bar": "missed, with an error in a change of 4.1% among films, against a bar of 3.5% and 19% for predicting no change", "least_change_taken_as_resolved": "7%"}, "dielectric constant κ": {"bar": "missed, with an error in a change of 37% (45% among films), against a bar of 15% and 90% for predicting no change", "least_change_taken_as_resolved": "57%"}, "Tauc gap": {"bar": "missed, with an error in a change of 23%, against a bar of 9% and 39% for predicting no change", "least_change_taken_as_resolved": "26%"}, "mean bond length": {"bar": "missed, with an error in a change of 2.7% among films, against a bar of 2% and 22% for predicting no change", "least_change_taken_as_resolved": "4%"}, "mean coordination number": {"bar": "missed, with an error in a change of 13% (15% among films), against a bar of 10% and 69% for predicting no change", "least_change_taken_as_resolved": "17%"}}}, "atoms_in_the_cell": {"Al": 16, "Ge": 14, "O": 62, "Zr": 5}, "density_g_per_cm3": 4.163, "youngs_modulus_gpa": 118.145, "mean_coordination": 4.714, "mean_bond_length_angstrom": 1.862, "formation_energy_ev_per_atom": -2.622, "static_dielectric_constant": 10.557, "refractive_index": 1.804, "tauc_gap_ev": 5.024, "bulk_modulus_gpa": 76.446, "shear_modulus_gpa": 47.546, "electronic_dielectric_constant": 3.181, "hse06_gap_between_levels_at_gamma_ev": 4.311, "failures": [], "structure_from_the_learned_potential": {"cubic_cell_side_angstrom": 10.521, "positions_angstrom": {"Al": [[0.226, 3.263, 1.983], [9.686, 7.629, 10.029], [1.952, 4.01, 3.967], [4.484, 5.078, 9.972], [7.427, 1.093, 1.827], [2.574, 5.763, 1.724], [7.289, 8.924, 0.089], [3.077, 2.8, 7.702], [3.481, 9.588, 4.73], [7.91, 4.187, 0.662], [8.729, 1.753, 5.96], [6.875, 10.481, 8.319], [4.664, 8.191, 10.058], [1.238, 7.798, 3.718], [2.257, 1.399, 3.388], [5.311, 4.429, 7.151]], "Ge": [[6.058, 2.488, 10.029], [8.279, 5.458, 8.363], [9.93, 4.31, 6.003], [9.624, 9.484, 2.358], [5.866, 6.414, 1.985], [4.828, 0.543, 1.383], [4.244, 6.576, 4.736], [6.458, 10.318, 5.326], [1.152, 0.846, 6.174], [2.784, 10.251, 8.643], [9.578, 9.99, 8.076], [1.875, 6.504, 9.607], [0.974, 8.09, 7.048], [8.045, 4.508, 3.557]], "O": [[4.159, 8.173, 5.608], [3.338, 2.807, 3.794], [2.92, 7.648, 0.002], [7.081, 1.449, 5.196], [5.596, 6.908, 3.641], [4.674, 3.08, 6.242], [6.948, 4.702, 7.593], [1.843, 9.764, 7.062], [8.227, 6.918, 9.343], [5.917, 9.844, 6.917], [9.84, 8.783, 6.619], [6.147, 8.965, 9.201], [4.256, 4.004, 8.516], [4.611, 1.892, 0.268], [3.057, 5.641, 3.861], [9.488, 2.999, 7.141], [0.686, 10.061, 2.03], [6.479, 1.637, 8.631], [8.864, 4.289, 9.624], [1.525, 7.19, 2.069], [3.539, 1.189, 8.224], [3.209, 0.536, 2.207], [0.294, 6.365, 10.264], [4.93, 6.606, 9.11], [1.285, 7.506, 5.431], [7.421, 9.132, 4.531], [4.845, 0.195, 4.672], [6.401, 3.94, 3.847], [4.804, 5.907, 6.281], [9.991, 8.35, 3.661], [8.273, 0.369, 7.14], [3.832, 8.863, 8.486], [8.563, 5.983, 4.31], [8.823, 3.444, 4.867], [7.497, 2.422, 0.666], [6.633, 10.407, 0.857], [5.858, 1.394, 2.63], [1.925, 10.205, 10.119], [4.314, 9.495, 0.749], [9.055, 3.879, 2.176], [6.136, 4.251, 10.288], [4.423, 5.622, 1.368], [8.711, 0.383, 2.672], [9.463, 5.735, 7.007], [2.837, 8.641, 3.43], [0.879, 2.433, 3.377], [0.065, 8.634, 8.852], [6.116, 7.691, 0.829], [8.337, 9.939, 9.369], [1.489, 4.497, 2.272], [7.171, 7.436, 6.718], [7.318, 5.431, 1.882], [8.932, 8.51, 0.939], [2.682, 5.159, 10.395], [10.144, 0.873, 5.4], [1.615, 3.43, 8.593], [1.874, 6.806, 7.887], [0.208, 0.836, 8.136], [2.152, 0.247, 4.746], [0.073, 2.471, 0.477], [2.014, 2.319, 6.325], [0.879, 4.645, 5.216]], "Zr": [[2.329, 9.184, 1.33], [8.548, 7.682, 5.334], [10.487, 2.725, 9.083], [5.347, 7.79, 7.396], [5.241, 2.456, 4.433]]}}, "structure_relaxed_by_dft": {"cubic_cell_side_angstrom": 10.493, "positions_angstrom": {"Al": [[0.214, 3.249, 1.97], [9.676, 7.606, 10.023], [1.923, 3.969, 3.957], [4.483, 5.063, 9.966], [7.417, 1.114, 1.819], [2.577, 5.735, 1.759], [7.286, 8.903, 0.092], [3.084, 2.797, 7.646], [3.463, 9.564, 4.72], [7.891, 4.179, 0.657], [8.694, 1.756, 5.935], [6.855, 10.452, 8.291], [4.662, 8.166, 10.034], [1.234, 7.776, 3.709], [2.196, 1.351, 3.351], [5.294, 4.418, 7.141]], "Ge": [[6.032, 2.504, 9.973], [8.25, 5.468, 8.347], [9.897, 4.313, 5.984], [9.62, 9.495, 2.372], [5.859, 6.409, 1.998], [4.831, 0.543, 1.379], [4.211, 6.567, 4.722], [6.435, 10.302, 5.309], [1.124, 0.837, 6.154], [2.766, 10.223, 8.617], [9.553, 9.955, 8.042], [1.883, 6.456, 9.59], [0.974, 8.041, 7.038], [8.015, 4.497, 3.545]], "O": [[4.142, 8.159, 5.602], [3.296, 2.767, 3.764], [2.925, 7.614, 0.004], [7.043, 1.47, 5.19], [5.593, 6.904, 3.655], [4.602, 3.087, 6.236], [6.936, 4.692, 7.556], [1.844, 9.711, 7.036], [8.2, 6.921, 9.351], [5.886, 9.823, 6.898], [9.815, 8.754, 6.592], [6.143, 8.942, 9.177], [4.278, 3.963, 8.528], [4.599, 1.896, 0.263], [3.056, 5.604, 3.824], [9.459, 2.991, 7.12], [0.726, 10.077, 2.088], [6.468, 1.646, 8.58], [8.848, 4.29, 9.598], [1.508, 7.17, 2.058], [3.524, 1.188, 8.197], [3.209, 0.517, 2.202], [0.292, 6.321, 10.233], [4.923, 6.58, 9.091], [1.288, 7.466, 5.416], [7.388, 9.113, 4.496], [4.817, 0.203, 4.654], [6.36, 3.957, 3.868], [4.775, 5.89, 6.274], [9.969, 8.336, 3.66], [8.245, 0.359, 7.109], [3.828, 8.841, 8.472], [8.57, 5.957, 4.317], [8.793, 3.43, 4.851], [7.485, 2.412, 0.632], [6.625, 10.382, 0.867], [5.852, 1.418, 2.625], [1.891, 10.173, 10.094], [4.301, 9.473, 0.731], [9.02, 3.847, 2.163], [6.135, 4.264, 10.28], [4.42, 5.614, 1.38], [8.7, 0.418, 2.678], [9.458, 5.739, 7.008], [2.854, 8.587, 3.423], [0.844, 2.418, 3.373], [0.076, 8.587, 8.821], [6.109, 7.68, 0.832], [8.326, 9.919, 9.348], [1.466, 4.48, 2.269], [7.171, 7.428, 6.717], [7.311, 5.42, 1.895], [8.936, 8.512, 0.948], [2.689, 5.119, 10.393], [10.093, 0.859, 5.365], [1.621, 3.466, 8.527], [1.903, 6.765, 7.865], [0.224, 0.831, 8.087], [2.116, 0.216, 4.72], [0.099, 2.458, 0.462], [2.001, 2.307, 6.283], [0.882, 4.641, 5.206]], "Zr": [[2.332, 9.151, 1.321], [8.525, 7.677, 5.311], [10.478, 2.733, 9.044], [5.33, 7.77, 7.378], [5.192, 2.459, 4.417]]}}, "run_times": ["melt and quench on the learned potential PET-MAD-S 1.6 (with VASP's single points, to correct its pressure), 2 runs (102 atoms): 3,239 to 5,286 s each on 4 vCPUs (AMD EPYC, Intel Xeon).", "r²SCAN+rVV10 relaxation in VASP, 6 runs (97 to 102 atoms): 361 to 1,007 s each on 16 vCPUs (AMD EPYC, Intel Xeon).", "r²SCAN response to a field in VASP, 4 runs (97 to 102 atoms): 845 to 1,691 s each on 16 vCPUs (AMD EPYC, Intel Xeon).", "r²SCAN+rVV10 force constants in VASP, 4 runs (97 to 102 atoms): 669 to 1,061 s each on 16 vCPUs (AMD EPYC, Intel Xeon).", "r²SCAN+rVV10 elastic constants in VASP, 6 runs (97 to 102 atoms): 1,108 to 1,822 s each on 16 vCPUs (AMD EPYC, Intel Xeon).", "HSE06 levels in VASP, 4 runs (97 to 102 atoms): 188 to 318 s each on 16 vCPUs (AMD EPYC).", "r²SCAN optical spectrum in VASP, 4 runs (97 to 102 atoms): 553 to 968 s each on 16 vCPUs (AMD EPYC).", "melt and quench on the learned potential PET-MAD-S 1.6, 4 runs (97 to 102 atoms): 5,227 to 5,535 s each on 4 vCPUs (AMD EPYC)."]}